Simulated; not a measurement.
{"film": "amorphous In–Ga–Zn oxide (In:Ga:Zn = 1:1:2)", "defect": "one H in an oxygen vacancy", "method": "Plane-wave PAW DFT in VASP 6.6.1, with the potentials In_d, Ga_d_GW, Zn, O and H, at 450 eV, in a periodic amorphous cell of about 72 metal atoms, made self-consistent at the one k-point (¼, ¼, ¼). Each run begins with a rough one in PBEsol, which in a charged cell gives a BRMIX warning, as it starts from neutral atoms. Every run is a single point at a structure that r²SCAN relaxed in our DFT code, in a cell that a learned potential had quenched. A defect's structure is a minimum from a search about one site. It needn't be the lowest there, nor its charge the stable one. The cell has one defect for about 100 O, and a uniform background cancels any charge. Its O are matched to the perfect film's by the least movement, which also names any vacant site, and a distance from the defect is from the nearest of that site and its H. r²SCAN and LAK are meta-GGAs, and HSE06 is a screened hybrid. A quadrupole coupling, as NMR sees it, is C_Q = eQV_zz/h, where V_zz is the largest principal value in size of the electric field gradient at the nucleus, with the atoms at rest and no spin. η is that tensor's asymmetry, from 0 to 1, and near 1 the sign of C_Q means little. Q is 2.85783 for ²H, −25.58 for ¹⁷O, 772 for ¹¹⁵In, 107 for ⁷¹Ga and 122 for ⁶⁷Zn, in mb (Pyykkö, Mol. Phys. 116, 1328, 2018), the last good to 8%. The cores are frozen, so their polarisation is left out. The atoms described are any H, any hydroxyl's O, the nearest metal to any H on metal and, where electrons are trapped, the nearby metal or pair of metals whose spheres gain most s electrons in r²SCAN. Beside an H, those must also match the metals that hold the electrons in our DFT code. If that leaves no O or no metal, the most changed one is added, which is that within 4 Å whose 1s level the defect moves most, up or down. In, Ga and Zn count as bonded to O within 2.65, 2.35 and 2.5 Å, and to H within 2.45, 2.2 and 2.25, and H to O within 1.3. Sites with no such form, which can be most of them, give no value. Two sites that lead to one form count once, and a quantity is over those that have it in all its methods.", "film's_making": "The film is modelled by 8 cubic, periodic and stoichiometric cells of 162 atoms, with no surface and no hydrogen of their own. A learned potential cooled each from a melt, at 30 K/ps from 1,900 to 700 K, at no pressure. Most compositions were cooled more slowly, but those like this one then tend to crystallise. r²SCAN relaxed the cells to zero pressure, though a cube keeps a shear stress of about 1 GPa, and aged them: it put a vacancy (neutral, and +2) or a proton at each O, or a hydride beside each metal atom, relaxed, undid that and relaxed again, and kept any form that was over 0.04 eV lower with no O–O or metal–metal bond. A wider search can still find lower ones. A sputtered or ALD film isn't made so, and its structure may differ.", "known_errors": "Against PySCF's r²SCAN with all electrons in 11 small molecules, the gradients at In, Ga and Zn were on average 10 to 12% too small with the usual potentials, and 2 to 4% with semicore ones, which free the next s and p shells. With either they were about 4% too small at O, and 3% too large at H. In four cells of amorphous InGaZnO₄, semicore potentials raised In's by 10%, Ga's by 9% and Zn's by 4%. No value here is corrected for that. In five defects' cells with the usual potentials, a cutoff of 600 eV or four k-points moved an element's in r²SCAN by under 1% on average. No larger cell was tried, and no second code has repeated a film.", "lab_check": "Against seven measured couplings of Zn, Ga and O in crystalline oxides and hydroxides, r²SCAN's median miss was 20%, which misses our bar of 15%, LAK's 20% and HSE06's 18%. r²SCAN's were 20 to 26% too small at three Ga, 43% at the one Zn, and up to 17% too large at three O. With semicore potentials, which we tried afterwards, its median miss was 18%. We found none at In or H, or in a film.", "summary_of": "Quadrupole couplings", "density_g/cm³": 5.67, "cells": 8, "the size of ²H's C_Q at an H on metal at charge +1, in MHz": {"values": 24, "how_many_of_those_are_of_a_form_that": {"lies over another that a wider search found at its site": 4, "leaves a lasting rearrangement of the film": 5}, "mean": {"r²SCAN": 0.055, "LAK": 0.057, "HSE06": 0.057}, "standard_deviation": {"r²SCAN": 0.014, "LAK": 0.015, "HSE06": 0.014}, "least": {"r²SCAN": 0.034, "LAK": 0.035, "HSE06": 0.034}, "most": {"r²SCAN": 0.083, "LAK": 0.085, "HSE06": 0.085}, "mean_by_the_atom's_neighbours,_or_for_a_hydroxyl's_H_by_its_O's": {"GaZn (5 values)": {"r²SCAN": 0.067, "LAK": 0.07, "HSE06": 0.069}, "InZn (6 values)": {"r²SCAN": 0.044, "LAK": 0.046, "HSE06": 0.045}, "Zn2 (4 values)": {"r²SCAN": 0.049, "LAK": 0.05, "HSE06": 0.051}}}, "the size of ²H's C_Q at an H on metal at charge −1 (with two electrons trapped on metals), in MHz": {"values": 29, "how_many_of_those_are_of_a_form_that": {"is shallow in r²SCAN, and may ionise in a larger cell": 15, "leaves a lasting rearrangement of the film": 10, "lies over another that a wider search found at its site": 13, "is of a sort that in HSE06 is almost never as stable as charge +1, except in Ga-rich films with no In": 29}, "mean": {"r²SCAN": 0.062, "LAK": 0.064, "HSE06": 0.064}, "standard_deviation": {"r²SCAN": 0.018, "LAK": 0.019, "HSE06": 0.019}, "least": {"r²SCAN": 0.031, "LAK": 0.032, "HSE06": 0.032}, "most": {"r²SCAN": 0.098, "LAK": 0.101, "HSE06": 0.101}, "mean_by_the_atom's_neighbours,_or_for_a_hydroxyl's_H_by_its_O's": {"GaZn (8 values)": {"r²SCAN": 0.076, "LAK": 0.079, "HSE06": 0.078}, "InZn (5 values)": {"r²SCAN": 0.063, "LAK": 0.065, "HSE06": 0.065}, "Zn2 (7 values)": {"r²SCAN": 0.052, "LAK": 0.054, "HSE06": 0.054}}}, "the size of ¹¹⁵In's C_Q at a metal with a share of the trapped electrons at charge −1 (with two electrons trapped on metals), in MHz": {"values": 23, "how_many_of_those_are_of_a_form_that": {"is of a sort that in HSE06 is almost never as stable as charge +1, except in Ga-rich films with no In": 23, "is shallow in r²SCAN, and may ionise in a larger cell": 11, "leaves a lasting rearrangement of the film": 10, "lies over another that a wider search found at its site": 10}, "mean": {"r²SCAN": 296, "LAK": 304, "HSE06": 314}, "standard_deviation": {"r²SCAN": 97, "LAK": 98, "HSE06": 102}, "least": {"r²SCAN": 135, "LAK": 142, "HSE06": 146}, "most": {"r²SCAN": 459, "LAK": 472, "HSE06": 487}, "mean_by_the_atom's_neighbours,_or_for_a_hydroxyl's_H_by_its_O's": {"3 O (7 values)": {"r²SCAN": 364, "LAK": 372, "HSE06": 385}, "4 O (12 values)": {"r²SCAN": 295, "LAK": 303, "HSE06": 313}}}, "the size of ¹⁷O's C_Q at the most changed O within 4 Å at charge +1, in MHz": {"values": 24, "how_many_of_those_are_of_a_form_that": {"lies over another that a wider search found at its site": 4, "leaves a lasting rearrangement of the film": 5}, "mean": {"r²SCAN": 3.62, "LAK": 3.43, "HSE06": 3.75}, "standard_deviation": {"r²SCAN": 1.33, "LAK": 1.23, "HSE06": 1.39}, "least": {"r²SCAN": 1.75, "LAK": 1.67, "HSE06": 1.79}, "most": {"r²SCAN": 5.98, "LAK": 5.61, "HSE06": 6.17}, "mean_by_the_atom's_neighbours,_or_for_a_hydroxyl's_H_by_its_O's": {"GaZn2 (3 values)": {"r²SCAN": 4.57, "LAK": 4.31, "HSE06": 4.7}, "GaZn3 (3 values)": {"r²SCAN": 3.07, "LAK": 2.94, "HSE06": 3.16}, "InGa2 (3 values)": {"r²SCAN": 5.6, "LAK": 5.24, "HSE06": 5.8}, "InGaZn2 (5 values)": {"r²SCAN": 2.79, "LAK": 2.66, "HSE06": 2.9}}}, "the size of ¹⁷O's C_Q at the most changed O within 4 Å at charge −1 (with two electrons trapped on metals), in MHz": {"values": 29, "how_many_of_those_are_of_a_form_that": {"is shallow in r²SCAN, and may ionise in a larger cell": 15, "leaves a lasting rearrangement of the film": 10, "lies over another that a wider search found at its site": 13, "is of a sort that in HSE06 is almost never as stable as charge +1, except in Ga-rich films with no In": 29}, "mean": {"r²SCAN": 3.54, "LAK": 3.32, "HSE06": 3.69}, "standard_deviation": {"r²SCAN": 1.24, "LAK": 1.16, "HSE06": 1.29}, "least": {"r²SCAN": 1.13, "LAK": 1.07, "HSE06": 1.21}, "most": {"r²SCAN": 5.41, "LAK": 5.12, "HSE06": 5.6}, "mean_by_the_atom's_neighbours,_or_for_a_hydroxyl's_H_by_its_O's": {"GaZn2 (3 values)": {"r²SCAN": 3.92, "LAK": 3.64, "HSE06": 4.05}, "GaZn3 (3 values)": {"r²SCAN": 2.76, "LAK": 2.67, "HSE06": 2.85}, "InGaZn2 (3 values)": {"r²SCAN": 2.49, "LAK": 2.35, "HSE06": 2.63}, "InZn3 (3 values)": {"r²SCAN": 2.24, "LAK": 2.09, "HSE06": 2.32}, "Zn3 (4 values)": {"r²SCAN": 4.68, "LAK": 4.41, "HSE06": 4.81}}}, "the size of ⁶⁷Zn's C_Q at a metal with a share of the trapped electrons at charge −1 (with two electrons trapped on metals), in MHz": {"values": 14, "how_many_of_those_are_of_a_form_that": {"is shallow in r²SCAN, and may ionise in a larger cell": 9, "lies over another that a wider search found at its site": 8, "is of a sort that in HSE06 is almost never as stable as charge +1, except in Ga-rich films with no In": 14, "leaves a lasting rearrangement of the film": 6}, "mean": {"r²SCAN": 22.8, "LAK": 23.5, "HSE06": 23.6}, "standard_deviation": {"r²SCAN": 9.1, "LAK": 9.1, "HSE06": 9.0}, "least": {"r²SCAN": 11.5, "LAK": 12.4, "HSE06": 12.3}, "most": {"r²SCAN": 42.7, "LAK": 43.3, "HSE06": 43.1}}, "the size of ⁶⁷Zn's C_Q at the nearest metal to an H on metal at charge +1, in MHz": {"values": 12, "how_many_of_those_are_of_a_form_that": {"lies over another that a wider search found at its site": 3, "leaves a lasting rearrangement of the film": 1}, "mean": {"r²SCAN": 23.0, "LAK": 23.3, "HSE06": 23.9}, "standard_deviation": {"r²SCAN": 7.2, "LAK": 7.2, "HSE06": 7.5}, "least": {"r²SCAN": 12.8, "LAK": 13.0, "HSE06": 13.3}, "most": {"r²SCAN": 40.1, "LAK": 40.2, "HSE06": 42.1}}, "the size of ⁶⁷Zn's C_Q at the nearest metal to an H on metal at charge −1 (with two electrons trapped on metals), in MHz": {"values": 18, "how_many_of_those_are_of_a_form_that": {"is of a sort that in HSE06 is almost never as stable as charge +1, except in Ga-rich films with no In": 18, "is shallow in r²SCAN, and may ionise in a larger cell": 8, "leaves a lasting rearrangement of the film": 6, "lies over another that a wider search found at its site": 6}, "mean": {"r²SCAN": 20.5, "LAK": 20.9, "HSE06": 21.3}, "standard_deviation": {"r²SCAN": 5.6, "LAK": 5.7, "HSE06": 5.7}, "least": {"r²SCAN": 10.8, "LAK": 11.0, "HSE06": 10.8}, "most": {"r²SCAN": 37.3, "LAK": 37.9, "HSE06": 37.8}}, "the size of ⁷¹Ga's C_Q at a metal with a share of the trapped electrons at charge −1 (with two electrons trapped on metals), in MHz": {"values": 12, "how_many_of_those_are_of_a_form_that": {"is shallow in r²SCAN, and may ionise in a larger cell": 4, "leaves a lasting rearrangement of the film": 2, "lies over another that a wider search found at its site": 4, "is of a sort that in HSE06 is almost never as stable as charge +1, except in Ga-rich films with no In": 12}, "mean": {"r²SCAN": 22.5, "LAK": 23.7, "HSE06": 23.6}, "standard_deviation": {"r²SCAN": 5.8, "LAK": 5.9, "HSE06": 6.0}, "least": {"r²SCAN": 14.0, "LAK": 15.6, "HSE06": 14.3}, "most": {"r²SCAN": 32.5, "LAK": 33.7, "HSE06": 33.7}}, "the size of ⁷¹Ga's C_Q at the nearest metal to an H on metal at charge +1, in MHz": {"values": 9, "how_many_of_those_are_of_a_form_that": {"lies over another that a wider search found at its site": 1, "leaves a lasting rearrangement of the film": 2}, "mean": {"r²SCAN": 12.7, "LAK": 12.6, "HSE06": 13.3}, "standard_deviation": {"r²SCAN": 3.8, "LAK": 3.8, "HSE06": 4.0}, "least": {"r²SCAN": 6.4, "LAK": 6.3, "HSE06": 6.5}, "most": {"r²SCAN": 18.2, "LAK": 18.1, "HSE06": 18.7}}, "the size of ⁷¹Ga's C_Q at the nearest metal to an H on metal at charge −1 (with two electrons trapped on metals), in MHz": {"values": 10, "how_many_of_those_are_of_a_form_that": {"is shallow in r²SCAN, and may ionise in a larger cell": 7, "leaves a lasting rearrangement of the film": 4, "lies over another that a wider search found at its site": 7, "is of a sort that in HSE06 is almost never as stable as charge +1, except in Ga-rich films with no In": 10}, "mean": {"r²SCAN": 15.6, "LAK": 15.6, "HSE06": 16.1}, "standard_deviation": {"r²SCAN": 7.2, "LAK": 7.2, "HSE06": 7.3}, "least": {"r²SCAN": 3.8, "LAK": 3.8, "HSE06": 3.8}, "most": {"r²SCAN": 29.2, "LAK": 29.3, "HSE06": 30.0}}}